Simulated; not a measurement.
{"formula": "BaScMg2", "space_group": "P4/mmm", "property": "relaxed structure and formation energy", "method": {"name": "r²SCAN", "program": "dft", "known_error": "On alloys and other crystals with few anions or none in our tests, it missed measured formation enthalpies by 0.05 eV per atom and volumes by 1.5% on average. Its competing phases and elements may have used any of our builds. Put on one zero, their energies agreed within 0.13 meV per atom in nine of ten, but about one magnetic run in fifty ended in another state."}, "notes": ["A learned potential took the relaxation's first steps, and DFT finished it. No distortion of lower symmetry was looked for, except any that an order of spins or orbitals brings, so the crystal may be unstable against one.", "The hull is built from a list of measured and predicted phases of these elements, in the same method. Most of those were relaxed by a learned potential and then loosely by DFT, which in a few left the potential's cell as it was.", "In our tests the cohesive energies of 22 transition metals missed by 0.4 eV per atom on average, and a compound carries its elements' errors in proportion.", "The states at the Fermi level are averaged over about 0.1 eV.", "The formation energy is relative to bcc Ba, hcp Sc (ferromagnetic in r²SCAN, unlike the real metal; the moments lower that metal by about 40 meV per Sc atom) and hcp Mg.", "Our list of phases has no other structure of this formula, so none was compared."], "caution": "Some of these results are doubtful; see the notes after them.", "values": {"formation_energy_eV_per_atom": 0.02, "energy_above_hull_meV_per_atom": 92, "cohesive_energy_eV_per_atom": 2.35, "band_gap_eV": 0.0, "states_at_fermi_level_per_eV_per_atom": 0.84, "unenhanced_sommerfeld_coefficient_mJ_per_K2_per_mol_of_atoms": 1.97, "density_g_per_cm3": 3.11, "volume_Å3_per_atom": 30.86, "magnetic_order": "ferromagnetic", "kind_of_order_is_decided_in_this_method": false, "net_moment_μB_per_formula_unit": 0.33, "dimensions_of_bonding": 3, "is_polar": false, "nearest_neighbours_Å": {"Sc–Mg": 3.15, "Ba–Mg": 3.77}, "neighbours": {"Ba": "8 Mg at 3.77 Å and 4 Ba at 3.79 Å", "Sc": "8 Mg at 3.15 Å [cube]", "Mg": "4 Sc at 3.15 Å, 1 Mg at 3.30 Å and 4 Ba at 3.77 Å"}, "shortest_distances_of_other_pairs_Å": {"Sc–Sc": 3.79}, "lowest_mixture_of_other_formulas": [{"formula": "BaMg2", "space_group": "P6_3/mmc", "share_of_atoms": 0.75, "formation_energy_eV_per_atom": -0.097, "structure_is_from": "the Materials Project"}, {"formula": "Sc", "share_of_atoms": 0.25}], "energy_above_that_mixture_meV_per_atom": 92}, "structure": {"cell": {"a": 3.789, "c": 8.598}, "sites": [["Ba", "1a", 0, 0, 0], ["Sc", "1b", 0, 0, 0.5], ["Mg", "2h", 0.5, 0.5, 0.3081]], "relaxed_in": "r²SCAN", "before_relaxation": {"source": "a calculated one from the Alexandria database", "space_group": "P4/mmm", "cell": {"a": 3.839, "c": 8.402}, "sites": [["Ba", "1a", 0, 0, 0], ["Sc", "1b", 0, 0, 0.5], ["Mg", "2h", 0.5, 0.5, 0.3084]]}}, "notes_on_the_results": {"notes": ["The magnetic order is undecided, since the lowest states are too close to rank with confidence. DFT often gives a metal weak moments that the real one lacks, so this one's may not be real."]}, "run_times": {"relaxation_and_ground_state": ["The learned potential PET-MAD, first guess at the structure, which DFT may not use (4 atoms): 14 s on 4 vCPUs (Intel Xeon).", "r²SCAN single point, 8 runs: from 4 s (4 atoms, 256 k-points, light settings) to 30 s (8 atoms, 128 k-points, spin-polarised, light settings) on 4 vCPUs, summing to 2.5 min.", "r²SCAN single point, 2 runs (spin-polarised): 14 s (16 atoms, 64 k-points, light settings) and 58 s (8 atoms, 900 k-points) on 16 vCPUs (Intel Xeon).", "r²SCAN relaxation (4 atoms, 294 k-points, spin-polarised, 4 steps): 14 s on 4 vCPUs (AMD EPYC).", "r²SCAN relaxation, 2 runs (4 atoms, spin-polarised, 4 steps): 15 s (1,690 k-points) and 24 s (1,800 k-points) on 16 vCPUs.", "r²SCAN single point with band energies (4 atoms, 1,800 k-points, bands at 178 k-points, spin-polarised): 11 s on 16 vCPUs (AMD EPYC).", "Together these used 44 vCPU-minutes."]}}